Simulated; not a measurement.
{"material": "amorphous Hf₅₁La₂₉Sc₂₀ oxynitride with 50% N", "nominal_atomic_percent": {"Hf": 21.21, "La": 12.06, "N": 29.2, "O": 29.2, "Sc": 8.32}, "how_its_cells_were_made": "The learned potential PET-MAD-S 1.6 cooled 6 melts of about 99 atoms (starting temperature 4200 to 4500 K) at 93 to 99 K/ps, with its pressure corrected to DFT's, to 45% of their starting temperature, and then to 300 K in a few ps. VASP, in r²SCAN+rVV10 without spin, then relaxed each glass's atoms and volume at 0 K. Springs kept the hot anions from pairing. So fast a quench leaves more disorder than a real glass has, and the composition may really crystallise or unmix.", "cell": "Number 6 of 6. One cell's values scatter about the glass's.", "atoms_in_the_cell": {"Hf": 20, "La": 12, "N": 28, "O": 28, "Sc": 8}, "structure": {"method": "A learned potential's quench, last relaxed in r²SCAN+rVV10 by our DFT code.", "cubic_cell_side_angstrom": 11.168, "positions_angstrom": {"Hf": [[1.42, 3.22, 2.14], [6.71, 5.27, 2.3], [9.18, 9.82, 2.52], [9.36, 2.2, 1.91], [4.36, 5.16, 4.48], [10.24, 3.64, 5.28], [7.22, 4.8, 5.34], [5.41, 8.17, 1.7], [7.12, 3.04, 11.14], [8.13, 3.15, 7.77], [5.44, 6.9, 7.68], [10.77, 8.43, 11.15], [10.46, 1.18, 7.73], [7.55, 8.52, 10.55], [6.44, 0.04, 0.53], [10.88, 0.55, 4.49], [1.19, 3.94, 7.27], [6.23, 0.73, 8.5], [3.14, 5.75, 1.67], [5.65, 5.93, 10.6]], "La": [[2.67, 2.0, 5.06], [3.86, 9.57, 9.99], [0.64, 9.15, 6.47], [8.26, 9.61, 7.11], [1.26, 0.25, 0.78], [9.53, 6.35, 8.43], [4.48, 9.93, 5.96], [9.94, 5.82, 2.13], [6.96, 1.24, 4.56], [2.39, 6.48, 9.65], [10.7, 3.7, 10.27], [3.6, 2.77, 10.44]], "N": [[8.25, 1.35, 0.45], [4.47, 5.28, 8.98], [4.77, 10.0, 0.88], [8.28, 3.95, 1.61], [4.14, 7.09, 0.24], [5.76, 1.67, 10.33], [6.76, 7.12, 9.23], [6.76, 10.25, 9.75], [10.22, 3.33, 7.84], [6.89, 6.85, 0.94], [7.87, 6.07, 3.91], [8.41, 1.04, 8.26], [4.88, 6.53, 3.02], [2.73, 4.56, 5.91], [5.85, 3.85, 3.89], [9.22, 0.73, 3.38], [11.13, 4.13, 3.46], [9.36, 8.85, 9.72], [7.51, 9.51, 1.33], [8.28, 3.03, 5.53], [2.66, 2.69, 8.03], [11.11, 2.43, 0.99], [5.43, 4.19, 0.81], [0.33, 2.15, 5.9], [5.42, 5.45, 6.22], [3.04, 4.21, 3.17], [2.05, 4.51, 0.43], [10.39, 10.34, 0.79]], "O": [[5.29, 9.24, 3.58], [1.21, 1.38, 3.33], [0.69, 10.84, 8.1], [8.23, 9.27, 4.31], [8.05, 4.0, 9.7], [1.45, 8.59, 10.45], [4.37, 11.03, 8.1], [6.33, 8.2, 6.31], [3.81, 8.04, 7.97], [4.5, 0.76, 4.43], [1.66, 7.63, 4.91], [10.76, 1.3, 9.77], [1.52, 6.58, 2.48], [2.7, 0.5, 10.12], [10.37, 6.36, 10.98], [2.39, 9.92, 2.46], [10.39, 8.11, 2.13], [0.01, 5.25, 6.0], [0.75, 5.27, 8.71], [2.41, 11.0, 6.09], [3.1, 1.9, 1.55], [11.16, 9.82, 4.09], [5.85, 1.14, 2.22], [6.47, 11.08, 6.43], [9.92, 7.99, 6.98], [6.04, 2.67, 7.56], [10.03, 10.94, 6.23], [8.02, 5.19, 7.17]], "Sc": [[4.18, 10.82, 2.67], [9.3, 0.05, 10.34], [1.21, 8.51, 3.14], [1.39, 5.61, 4.54], [4.39, 3.97, 7.4], [6.86, 7.95, 4.37], [2.44, 0.62, 8.1], [4.73, 2.84, 2.37]]}}, "density": {"method": "The volume that VASP's r²SCAN+rVV10 gave after the learned potential's quench.", "known_error": "It was 4% from the measured density (root mean square) in 45 oxide glasses and dense films.", "g_per_cm3": 7.67}, "thermal_conductivity": {"method": "Calculated by the harmonic theory of Allen and Feldman, in r²SCAN+rVV10 without spin, by our plane-wave PAW DFT code. That relaxed the cell's atoms again at its volume, to 0.003 eV/Å, and found its force constants by perturbation theory, at 500 eV and Γ. They were interpolated to 4×4×4 wavevectors, with the long-ranged forces of the Born charges. A mode's diffusivity sums its couplings to the others by the heat flux, and we gave that sum's delta function a Gaussian's standard deviation of 1.1 meV, which is four spacings of the lower half of the modes. The modes have Bose–Einstein statistics, and the structure is frozen at every temperature. Anharmonicity, the long free paths of sound waves, any electrons' heat and a film's interfaces are left out.", "known_error": "It usually reads low, and it failed its check on films. For about 55 bulk oxide glasses at room temperature, it gave a median 0.8 of the measured value, and 0.65 to 1.1 for eight in ten. About a quarter of those were measured as diffusivities, which we multiplied by our own heat capacities. For 19 oxide and nitride films the median was 0.8 too, but that range was 0.5 to 1.6, and it predicted the changes between one laboratory's films no better than assuming none. In–Zn and In–Ga–Zn oxides read 0.45 to 0.75, and no oxide of Hf or Zr could be checked. Other temperatures are nearly unchecked, and the cold values can be much lower still, as Si₃N₄'s was at 100 K.", "at_300_k_w_per_m_k": 0.713, "along_x_y_and_z_at_300_k_w_per_m_k": [0.664, 0.746, 0.727], "by_temperature_w_per_m_k": {"100 K": 0.364, "150 K": 0.493, "200 K": 0.591, "250 K": 0.662, "300 K": 0.713, "400 K": 0.775, "500 K": 0.81, "600 K": 0.831}}, "dielectric_response": {"method": "Perturbation theory in r²SCAN+rVV10 by our DFT code, on a shifted 2×2×2 mesh, with the ions' part from the harmonic modes at Γ. One soft mode can dominate that part in a cell.", "known_error": "These weren't themselves checked against measurements. In 356 oxide cells both constants were a median 2% above those of a method in VASP, whose static constant erred by about 25% against measured oxides. That one was 1.6 to 1.8 times too high for five of nine films with much La or Zr, and only 0.4 to 0.6 of the four highest measured constants, those of Nb₂O₅, SrTa₂O₆, LaLuO₃ and a bismuth borate.", "electronic_dielectric_constant": 5.83, "static_dielectric_constant": 26.8, "mean_born_charges_e": {"Hf": 4.45, "La": 4.32, "N": -3.32, "O": -2.75, "Sc": 3.65}}, "run_times": ["r²SCAN+rVV10 relaxation, perturbation theory with a field and Allen–Feldman sums in our DFT code (96 atoms): 775 s on 16 vCPUs (AMD EPYC)."]}